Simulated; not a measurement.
{"formula": "Y4Zr3O12", "space_group": "P1", "property": "large polarons", "method": {"name": "r²SCAN, by Fröhlich's model and Feynman's solution of it, from the band masses, the Born charges and the vibrations at Γ", "program": "dft", "known_error": "In our tests on six simple semiconductors and halides, the electrons' coupling lay within 20% of the value that follows from measurements in five (listed by Devreese, arXiv:cond-mat/0004497) and was half of it in CuCl (whose measured phonon we took from memory), and holes, edges of d or f bands and compounds of Pb, Bi or Po weren't tested."}, "notes": ["Masses are in electron masses, at the polar phonons' energy from each band edge, and α is the Fröhlich coupling. The model leaves out short-range forces, which can trap a carrier whatever its α.", "Here k is in the reciprocal vectors of the cell that is given.", "The remaining notes are on the crystal's structure and ground state.", "The gap in r²SCAN is typically 20 to 30% too narrow, by our tests."], "caution": "The crystal's structure or ground state is in some doubt; see the notes after the results.", "values": {"electron_frohlich_coupling": 4.15, "electron_polaron_binding_meV": 319, "electron_polaron_mass_m_e": 7.7, "hole_frohlich_coupling": null, "hole_polaron_binding_meV": null, "hole_polaron_mass_m_e": null, "mean_longitudinal_polar_phonon_meV": 72}, "structure": {"cell": {"a": 6.373, "b": 6.394, "c": 6.392, "alpha": 98.85, "beta": 99.26, "gamma": 99.69}, "sites": [["Y", "1a", 0, 0, 0], ["Y", "1a", 0.0912, 0.2527, 0.5551], ["Y", "1a", 0.3928, 0.7812, 0.7246], ["Y", "1a", 0.5581, 0.0796, 0.2558], ["Zr", "1a", 0.3122, 0.5295, 0.1651], ["Zr", "1a", 0.7021, 0.3934, 0.8627], ["Zr", "1a", 0.8401, 0.7004, 0.4696], ["O", "1a", 0.0188, 0.3544, 0.954], ["O", "1a", 0.106, 0.9509, 0.679], ["O", "1a", 0.1141, 0.5733, 0.4223], ["O", "1a", 0.2724, 0.2283, 0.2738], ["O", "1a", 0.2769, 0.8077, 0.0493], ["O", "1a", 0.3815, 0.4461, 0.8044], ["O", "1a", 0.5209, 0.783, 0.4239], ["O", "1a", 0.6262, 0.0795, 0.9188], ["O", "1a", 0.6447, 0.4837, 0.1815], ["O", "1a", 0.7534, 0.3165, 0.5493], ["O", "1a", 0.7715, 0.7043, 0.7838], ["O", "1a", 0.8764, 0.9546, 0.2981]], "relaxed_in": "r²SCAN", "starting_structure": "a calculated one from the Materials Project"}, "ground_state": {"method": "r²SCAN", "program": "dft", "energy_above_hull_meV_per_atom": 7, "magnetic_order": "none"}, "notes_on_the_results": {"notes": ["ε∞ is 4.26 and ε₀ is 21.1, and 1/ε∞ − 1/ε₀, as a mean over directions, is 0.187. The longitudinal polar modes that screen most lie between 56 and 86 meV.", "Electrons, at the zone-boundary point k = (−0.5, 0.5, 0.5): the conductivity mass is 2.6, and α uses ⟨√m⟩² = 2.5. Summed over the polar modes, α is 4.15, and with a mean phonon of 73 meV the length √(ħ/2mω) is 4.6 Å. The polaron is bound by 319 meV, and its mass is 7.7. By direction and band, the masses run from about 1.5 to 5.4 or more, so one mass stands for them only roughly. So heavy a carrier, with so short a length, may really be a small polaron, which this model doesn't describe. Another valley at the zone-boundary point k = (0.5, 0, 0), 0.10 eV further from the gap, is left out.", "Holes, at Γ: the conductivity mass is 9.1, and α uses ⟨√m⟩² = 10. Summed over the polar modes, α is 8.29, and with a mean phonon of 72 meV the length √(ħ/2mω) is 2.3 Å. The polaron is bound by 735 meV, and its mass is 460. With the band's anisotropy, the coupling adds to the polaron's mass, to first order, as α = 9.75 would in a round band. By direction and band, the masses run from about 1.5 to 79 or more, so one mass stands for them only roughly. The polaron's binding and mass are unsure, since so strongly coupled a carrier may well trap itself and hop, which a large polaron's model doesn't describe. Many carriers would lie further from the edge than the band was followed, so the conductivity mass and the polaron's mass are rough. None of these numbers for the holes counts as a value, since in some directions their band turns back short of the energy at which its mass is fitted, so that the fitted masses jump from one direction to the next, and since in r²SCAN another valley at a point near k = (0.05, −0.28, 0.35), or a flat stretch of the band, lies within 0.05 eV of their edge, and the model leaves that out.", "Each band within 0.12 eV of an edge is calculated out to 0.4 Å⁻¹ from it, and interpolated smoothly between the calculated directions. The conductivity mass is from the carriers' mean squared speed in those bands, by Boltzmann's weights. Their kT is set to two fifths of the phonons' energy, so that a parabolic band's current would be carried at that energy.", "For the coupling and the range of masses, a band is taken as a parabola in each direction, which understates α and the polaron's mass where it flattens further out. Where it doesn't reach the phonons' energy, the parabola is fitted where it comes nearest to that, and is rough. In the coupling, a split-off band counts by its Boltzmann factor at 300 K, or is left out if it's over 0.04 eV away and flat in some direction. A polaron's mass is the conductivity mass times the factor that Feynman's whole solution gives for the ellipsoid that best fits its band.", "The remaining notes are on the crystal's structure and ground state.", "The crystal lies 7 meV per atom above another structure of this formula, one from the Materials Project in space group P-1."]}, "run_times": {"this_property": ["r²SCAN DFPT Γ-point phonons, permittivity and Born charges with their ground state (19 atoms, 48 k-points, further k-points of its own for the field's response): 65 s on 16 vCPUs (AMD EPYC).", "r²SCAN single point with band energies, 8 runs (19 atoms, 48 k-points): from 9 s (bands at 22 k-points) to 29 s (bands at 189 k-points) on 16 vCPUs (AMD EPYC), summing to 2.0 min.", "Together these used 49 vCPU-minutes."]}}